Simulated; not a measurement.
{"fragment": "SiBr3", "formula": "SiBr3", "face": "tetragonal WSi₂(112)", "about": "Part of a network of reactions for the thermal atomic layer deposition of WSi2 on itself. The slab was cut from the crystal at rev-vdW-DF2's lattice (a = 3.226, c = 7.858 Å), and is 8.4 Å thick, with its lowest 57% of atoms held and Si outermost. In rev-vdW-DF2 it had the lowest surface energy of 19 endings of 9 low-index faces that aren't polar, each in its smallest cell, at chemical potentials midway between those of the film's equilibria with its two neighbouring solids. In rev-vdW-DF2's tests of this slab with Cl, CO and an adatom, a finer k-mesh than the energies' moved an energy of adsorption by up to 0.005 eV (0.3%), a wider cell (where the site was the same) by 0.04 eV (2.4%), and more held layers by 0.09 eV (5.5%), where the percentages are of those energies' mean size. Its outer atoms shift off their symmetric places, in patterns that lie within 0.02 eV a cell of one another. The film is taken to be this form of the crystal, though it may grow in another, or be amorphous.", "method": "Plane-wave PAW DFT. rev-vdW-DF2 made the structures and vibrations, from starts that learned potentials proposed, and r²SCAN+rVV10, optB88-vdW and RPBE are single points on those structures. optB88-vdW is close kin to rev-vdW-DF2, so their agreement shows little, and RPBE has no dispersion, so it binds large fragments too weakly. A star marks what is adsorbed. Each fragment is alone in its cell on a clean face, where a film that grows is crowded and rough. Energies are electronic, with no zero-point energy unless they say so. The slab is W24Si60, with its lowest 48 atoms held, in a cell of 1.24 nm² by 25 Å, with a dipole correction. Its k-mesh is 2×2 shifted for structures and 3×3 for energies, which are extrapolated from a Gaussian smearing of 0.2 eV. Each energy had a search for lower electronic states. rev-vdW-DF2's also tested for a magnet, and the other methods have spin only where it found one. Free molecules and solids were relaxed in rev-vdW-DF2 too, in cells and meshes of their own, and each method has one cutoff for them and the slab. Atoms count as bonded within 1.22 times the sum of their covalent radii plus 0.1 Å, and hollows of different stacking aren't told apart. Wavenumbers are with the slab held still, so by the reduced mass the stretch of a bond to one of its atoms is too low, by up to about half where that atom is much the lighter.", "search": "The learned potential PET-MAD relaxed 112 starts, which were made by docking it at random sites. It then tried 64 changes to the lowest. Another learned potential relaxed 144 more starts. DFT relaxed 5 of the proposed structures.", "known_errors": ["Against 9 binding energies of H, O and small molecules on Ru, Rh and Ir, derived from measurements, the mean absolute error was 0.33 eV (29% of the mean size) in rev-vdW-DF2, 0.49 (43%) in r²SCAN+rVV10, 0.33 (29%) in optB88-vdW and 0.29 (25%) in RPBE. In rev-vdW-DF2, all of them were too strong. RPBE's error is mostly that of NH₃ and two alkanes, which it binds too weakly or not at all. In rev-vdW-DF2, 7 differences between them of over 0.2 eV (0.61 on average) were 25% off, and 100% had the right sign. So rev-vdW-DF2 missed our pass mark (0.2 eV and 25%, with differences under 50% off and 85% right in sign). Trends between faces are barely tested. No measured case had a halogen, a precursor or a large ligand, or was on Mo or a compound.", "A random 75 early fragments were searched again, about three times as hard and from another seed. In rev-vdW-DF2 that found a state over 0.1 eV lower (3% of a mean formation energy) in 6 of them, by at most 0.8 eV. The larger ones among them had had about 50 to 65 starts on PET-MAD, where later ones have 112."], "first_starts_that_became_something_else_on_PET-MAD": {"SiBr2* + Br*": 32, "SiBr* + 2 Br*": 4, "3 Br* + Si*": 1}, "formation_energy_eV": {"reaction": "3 HBr(g) + SiH4(g) → SiBr3* + 3.5 H2(g)", "rev-vdW-DF2": -3.61, "r²SCAN+rVV10": -3.78, "optB88-vdW": -3.76, "RPBE": -2.62, "range": "1.16 eV, 34% of their mean size (0.17 eV without RPBE)", "signs": "agree"}, "in_rev-vdW-DF2": {"bonded": "Si to 1 Si", "bonds_to_the_slab_Å": {"Si2–Si(s)": [2.34]}, "own_bonds_Å": {"Br1–Si2": 2.24, "Si2–Br3": 2.25, "Si2–Br4": 2.25}, "bader_charge_e": -0.29, "bader_charges_e": {"Br1": -0.64, "Si2": 1.63, "Br3": -0.64, "Br4": -0.64}, "work_function_eV": {"clean": 4.63, "with_it": 4.98}, "largest_move_of_a_slab_atom_Å": 0.06, "wavenumbers_cm-1": "8 14 18 59 60 66 105 108 180 407 420 432", "poses_and_their_eV_above_it_on_the_structures_mesh": [["Si to 1 Si", 0.0], ["Br to 1 Si (×2); Si to 2 Si and 1 W", 0.14]], "structure_Å": "Br1 0.00 0.00 3.41; Si2 1.08 1.68 2.39; Br3 3.23 1.60 3.03; Br4 0.20 3.63 3.09; Si(s) 1.01 1.59 0.05"}, "run_times": ["a search for a fragment's poses with the learned potential PET-MAD (88 atoms): 541 s on 16 vCPUs (AMD EPYC).", "relaxations with a learned potential, and not DFT (88 atoms): 22 s on one shared H100.", "rev-vdW-DF2 relaxation of a slab, 6 runs (84 to 88 atoms): 26 to 262 s each on 16 vCPUs (AMD EPYC, Intel Xeon).", "rev-vdW-DF2 single point on a slab, with a search for lower electronic states, 3 runs (84 to 88 atoms): 16 to 327 s each on 16 vCPUs (AMD EPYC, Intel Xeon).", "r²SCAN+rVV10 single point on a slab, with a search for lower electronic states, 2 runs (84 to 88 atoms): 82 to 293 s each on 16 vCPUs (AMD EPYC, Intel Xeon).", "optB88-vdW single point on a slab, with a search for lower electronic states, 2 runs (84 to 88 atoms): 29 to 98 s each on 16 vCPUs (AMD EPYC).", "RPBE single point on a slab, with a search for lower electronic states, 2 runs (84 to 88 atoms): 19 to 93 s each on 16 vCPUs (AMD EPYC, Intel Xeon).", "rev-vdW-DF2 force constants of an adsorbate by finite differences in the DFT code (88 atoms): 323 s on 16 vCPUs (Intel Xeon)."]}